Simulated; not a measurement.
{"material": "amorphous SiO₂/largely crystalline HfO₂ with an oxide layer of 75% Ba and 25% W", "family": "dipole layers between amorphous silica and largely crystalline hafnia", "design": {"dopant": "W", "codopant": "Ba", "share": 75}, "added_cations_1e14_per_cm2": {"Ba": 5.44, "W": 1.81}, "method": "Learned potentials made this structure. NEP89 quenched the two films, and PET-MAD relaxed them, and then, with every mass set to 25 u, melted the middle of the stack at 5000 K, held it at 3200 K for 4.5 ps, cooled it to 1400 K in 9 ps and then to 100 K, and relaxed it. r²SCAN at 500 eV (PAW, Γ point, dipole correction) then relaxed it for up to 12 steps, towards 0.12 eV/Å. Atoms tagged 0 stayed where the potentials put them, and those tagged 2 moved as one body. The undoped stacks' and crystalline oxides' values were calculated beforehand in the DFT code, with the same PAW files. A threshold shift is the vacuum step of a blank, which is the same stack with a layer of HfO₂, less this stack's.", "check_against_measurements": "This method missed its check: for six elements, differences between mean shifts were 0.32 V off, where 0.25 was allowed and predicting no change gives 0.44. That supports a large change's direction, and not its size. The other quantities are unchecked. No measured shift was compared for Ba. No measured shift was compared for W.", "limits": "There is no silicon channel, gate metal or fixed charge, and the layer was put at the interface by hand. The potentials have no explicit long-range electrostatics. PET-MAD's energies favour large dipoles more than r²SCAN's do, so it probably exaggerates differences between layers. The slab's free faces can set its gap. The melt's height is fixed by an assumed volume for each oxide, which the added thickness mostly repeats.", "note": "This is one small glass. Its step scatters from glass to glass by 0.6 to 1.2 V, depending on the layer, so only the mean of many is a prediction. A state's shares are as the DFT code divides it among the atoms, and another division would give other shares.", "zero_of_the_shifts": "The blank only adds HfO₂ to HfO₂, which should shift nothing, yet its vacuum step lies 0.26 ± 0.05 V from that of the stack with no layer, for an unknown cause. So the zero of these shifts is unsure by about that much, and those from the blank were mostly more negative than the measured ones.", "threshold_shift_of_all_cells_V": {"mean": -1.109, "standard_error": 0.077, "cells": 126, "mean_from_the_stack_with_no_layer": -0.844}, "r2SCAN": {"vacuum_step_hafnia_less_silica_eV": 0.59, "slab_gap_eV": 3.399, "highest_filled_state_shares": {"Si": 0.01, "O": 0.93, "Hf": 0.03, "Ba": 0.04, "W": 0.0}, "lowest_empty_state_shares": {"Si": 0.36, "O": 0.63, "Hf": 0.0, "Ba": 0.01, "W": 0.0}, "threshold_shift_V": -2.118, "largest_force_left_eV_per_angstrom": 0.052, "dopants": {"Ba": {"effective_coordination_number": 5.54, "oxygen_bond_angstrom": 2.718, "share_of_its_oxygens_on_Si": 0.58, "share_of_its_oxygens_on_Hf": 0.38}, "W": {"effective_coordination_number": 4.92, "oxygen_bond_angstrom": 1.865, "share_of_its_oxygens_on_Si": 0.09, "share_of_its_oxygens_on_Hf": 0.55}}, "Si_O_Si_bridges": 42, "oxygens_on_one_Si": 11, "O_O_bonds": 0}, "structure_from_the_learned_potentials": {"cell_angstrom": [10.5, 10.5, 30.0], "elements": "Si O O O O O O O O O Si O Si O O Si Si Si O O O O Si O O O O O Si O O Si O O O Si Si O O O O O O O O Si O Si O O Si Si Si O Si Si Si Si O O Si O O Si O O O Si O O Si O O O Hf Hf Hf O O Hf Hf O O O O Hf O O O Hf O O Hf O O O Hf O O Hf Hf Hf O Hf O O O O Hf O Hf O O O Hf Hf O O O O Hf O Hf O Hf O O O O Hf O O O O O O O Hf O O O O Hf Hf Ba O O Ba O Ba Ba O W O O O W O Ba O O O O Ba", "tags": "10111111100010110000100100100100111111000100100010111111100011001100011121121111111122221112121212122121122122222111212221212212122211211121122211111111111111111111", "positions_angstrom": [[8.606, 5.863, 11.163], [1.604, 3.578, 8.688], [8.687, 1.879, 9.569], [1.724, 5.219, 10.664], [9.865, 6.373, 12.051], [9.714, 9.984, 9.711], [2.845, 0.983, 12.702], [7.363, 6.385, 12.049], [7.123, 3.512, 13.352], [5.848, 6.997, 9.051], [1.526, 3.075, 7.155], [8.261, 9.441, 5.424], [5.752, 6.44, 12.247], [1.726, 1.472, 7.09], [7.512, 5.121, 15.407], [9.158, 2.755, 10.85], [8.939, 3.014, 6.07], [4.393, 4.19, 7.097], [9.164, 0.213, 7.547], [5.529, 4.785, 6.038], [4.528, 0.559, 10.591], [5.599, 0.946, 6.252], [9.341, 0.075, 5.929], [0.263, 2.976, 10.891], [7.541, 5.536, 7.608], [2.897, 3.779, 6.491], [8.153, 7.988, 15.773], [0.413, 10.182, 5.667], [8.28, 0.438, 8.867], [5.269, 7.91, 12.55], [4.138, 5.215, 8.33], [7.196, 8.347, 6.056], [1.806, 7.094, 12.439], [5.475, 5.577, 13.612], [1.853, 0.072, 10.273], [0.501, 6.374, 13.263], [0.798, 9.544, 9.482], [9.684, 9.766, 14.558], [1.435, 9.415, 7.907], [3.192, 10.084, 6.019], [8.231, 4.339, 5.367], [8.561, 4.28, 10.825], [5.116, 2.912, 7.793], [6.744, 0.899, 8.582], [8.45, 6.698, 9.76], [7.1, 5.345, 6.048], [7.702, 2.66, 7.094], [7.386, 6.855, 8.552], [6.949, 9.747, 9.988], [7.171, 6.848, 5.368], [1.588, 3.63, 10.264], [4.567, 6.167, 9.589], [2.941, 0.975, 11.131], [5.051, 5.533, 11.024], [5.517, 10.388, 9.526], [8.033, 2.15, 13.621], [6.409, 4.47, 14.434], [1.708, 10.411, 6.651], [7.702, 8.119, 7.585], [9.097, 1.572, 5.278], [9.711, 8.469, 15.487], [3.34, 7.133, 10.029], [4.488, 10.1, 8.248], [6.295, 1.896, 7.391], [7.123, 0.873, 13.95], [9.13, 2.399, 14.751], [5.653, 8.899, 6.074], [4.717, 10.113, 6.639], [10.487, 3.394, 6.581], [2.81, 2.642, 10.736], [1.915, 6.883, 10.79], [0.954, 8.004, 10.102], [4.694, 5.852, 24.722], [2.964, 9.321, 16.918], [7.495, 6.483, 16.936], [6.132, 9.355, 23.195], [10.29, 2.294, 19.294], [5.516, 5.649, 17.126], [2.706, 2.929, 16.17], [7.654, 0.654, 20.583], [2.517, 7.539, 20.539], [3.97, 0.66, 18.775], [1.064, 4.138, 19.05], [1.125, 9.332, 20.987], [2.252, 5.854, 24.67], [0.882, 2.354, 23.19], [9.944, 9.354, 24.721], [5.018, 0.605, 22.904], [3.621, 5.788, 20.617], [5.23, 2.362, 19.222], [6.749, 9.326, 21.012], [10.266, 7.604, 22.907], [2.515, 0.647, 20.519], [5.019, 7.603, 22.908], [1.146, 2.325, 21.02], [10.268, 4.105, 22.906], [0.148, 9.257, 19.011], [2.252, 2.355, 24.663], [9.324, 7.923, 19.696], [8.798, 4.103, 24.299], [6.135, 2.354, 23.2], [7.787, 4.017, 20.628], [9.944, 5.854, 24.721], [7.621, 7.503, 20.622], [5.164, 3.656, 15.068], [5.018, 4.103, 22.907], [2.293, 0.602, 22.708], [1.109, 5.843, 21.077], [0.883, 5.855, 23.195], [2.252, 9.358, 24.668], [3.546, 4.102, 24.296], [7.503, 2.357, 24.677], [7.546, 4.1, 22.715], [6.276, 5.942, 21.06], [2.415, 4.112, 20.521], [10.222, 5.847, 19.413], [7.545, 0.61, 22.715], [8.887, 2.29, 20.838], [7.545, 7.604, 22.714], [4.693, 9.353, 24.719], [3.546, 0.602, 24.293], [3.626, 2.434, 20.552], [6.132, 5.853, 23.197], [10.38, 8.954, 16.929], [3.547, 7.602, 24.297], [7.502, 9.358, 24.668], [3.562, 9.35, 20.287], [2.296, 4.106, 22.709], [1.28, 0.568, 18.955], [8.797, 7.604, 24.298], [9.946, 2.353, 24.719], [10.266, 0.604, 22.903], [6.825, 7.075, 18.801], [9.133, 4.029, 19.108], [4.693, 2.352, 24.722], [3.762, 4.254, 18.559], [10.031, 1.978, 17.377], [5.181, 5.824, 19.195], [7.503, 5.855, 24.67], [6.327, 4.109, 19.254], [8.835, 5.782, 20.883], [2.295, 7.604, 22.713], [0.883, 9.354, 23.194], [8.798, 0.604, 24.298], [3.804, 7.652, 14.804], [0.928, 4.928, 13.731], [4.016, 7.55, 18.805], [10.31, 4.228, 16.035], [0.046, 7.271, 14.589], [3.134, 3.568, 13.363], [7.862, 9.412, 12.59], [9.299, 6.094, 17.561], [4.138, 9.364, 18.25], [1.244, 7.432, 19.017], [8.703, 1.888, 12.122], [9.247, 0.171, 19.438], [4.057, 4.006, 16.669], [6.344, 2.321, 21.102], [1.079, 0.711, 15.824], [6.684, 1.04, 18.923], [5.272, 2.646, 17.232], [5.663, 9.307, 17.409], [3.282, 5.416, 15.773], [7.733, 0.755, 16.552]]}, "structure_after_r2SCAN": {"cell_angstrom": [10.5, 10.5, 30.0], "elements": "Si O O O O O O O O O Si O Si O O Si Si Si O O O O Si O O O O O Si O O Si O O O Si Si O O O O O O O O Si O Si O O Si Si Si O Si Si Si Si O O Si O O Si O O O Si O O Si O O O Hf Hf Hf O O Hf Hf O O O O Hf O O O Hf O O Hf O O O Hf O O Hf Hf Hf O Hf O O O O Hf O Hf O O O Hf Hf O O O O Hf O Hf O Hf O O O O Hf O O O O O O O Hf O O O O Hf Hf Ba O O Ba O Ba Ba O W O O O W O Ba O O O O Ba", "tags": "10111111100010110000100100100100111111000100100010111111100011001100011121121111111122221112121212122121122122222111212221212212122211211121122211111111111111111111", "positions_angstrom": [[8.603, 5.728, 11.117], [1.604, 3.578, 8.688], [8.743, 1.87, 9.49], [1.777, 5.168, 10.615], [9.872, 6.248, 11.959], [9.708, 9.928, 9.694], [2.792, 0.824, 12.646], [7.357, 6.138, 12.042], [7.022, 3.168, 13.056], [5.848, 6.997, 9.051], [1.526, 3.075, 7.155], [8.261, 9.441, 5.424], [5.744, 6.184, 12.23], [1.726, 1.472, 7.09], [7.501, 4.763, 15.142], [9.228, 2.663, 10.815], [8.939, 3.014, 6.07], [4.393, 4.19, 7.097], [9.164, 0.213, 7.547], [5.529, 4.785, 6.038], [4.536, 0.504, 10.584], [5.599, 0.946, 6.252], [9.341, 0.075, 5.929], [0.321, 2.908, 10.877], [7.541, 5.536, 7.608], [2.897, 3.779, 6.491], [8.126, 7.542, 15.704], [0.413, 10.182, 5.667], [8.28, 0.438, 8.867], [5.297, 7.64, 12.612], [4.138, 5.215, 8.33], [7.196, 8.347, 6.056], [1.782, 6.958, 12.42], [5.411, 5.195, 13.49], [1.851, 0.02, 10.217], [0.507, 6.129, 13.17], [0.789, 9.492, 9.474], [9.604, 9.392, 14.524], [1.435, 9.415, 7.907], [3.192, 10.084, 6.019], [8.231, 4.339, 5.367], [8.597, 4.167, 10.733], [5.116, 2.912, 7.793], [6.744, 0.899, 8.582], [8.429, 6.656, 9.768], [7.1, 5.345, 6.048], [7.702, 2.66, 7.094], [7.386, 6.855, 8.552], [6.974, 9.715, 9.927], [7.171, 6.848, 5.368], [1.638, 3.577, 10.263], [4.573, 6.15, 9.584], [2.936, 0.889, 11.089], [5.062, 5.394, 10.935], [5.532, 10.368, 9.517], [7.941, 1.836, 13.421], [6.387, 4.064, 14.233], [1.708, 10.411, 6.651], [7.702, 8.119, 7.585], [9.097, 1.572, 5.278], [9.661, 8.055, 15.404], [3.365, 7.119, 10.051], [4.488, 10.1, 8.248], [6.295, 1.896, 7.391], [7.078, 0.506, 13.617], [8.879, 2.12, 14.67], [5.653, 8.899, 6.074], [4.717, 10.113, 6.639], [10.487, 3.394, 6.581], [2.844, 2.552, 10.686], [1.929, 6.826, 10.782], [0.966, 7.95, 10.083], [4.72, 5.135, 24.521], [2.864, 8.617, 16.899], [7.508, 5.958, 16.783], [6.159, 8.638, 22.995], [10.309, 1.616, 19.1], [5.53, 4.998, 16.971], [2.765, 2.348, 15.975], [7.672, -0.044, 20.38], [2.525, 6.828, 20.353], [4.004, -0.05, 18.597], [1.081, 3.456, 18.854], [1.157, 8.632, 20.787], [2.279, 5.137, 24.47], [0.909, 1.637, 22.989], [9.971, 8.637, 24.521], [5.044, -0.112, 22.703], [3.648, 5.087, 20.466], [5.263, 1.649, 19.022], [6.776, 8.628, 20.815], [10.293, 6.887, 22.707], [2.54, -0.032, 20.34], [5.045, 6.886, 22.708], [1.168, 1.626, 20.815], [10.295, 3.388, 22.705], [0.174, 8.593, 18.859], [2.279, 1.637, 24.463], [9.336, 7.255, 19.514], [8.825, 3.385, 24.098], [6.162, 1.637, 23.0], [7.804, 3.334, 20.426], [9.971, 5.136, 24.521], [7.654, 6.815, 20.445], [5.237, 3.17, 14.913], [5.044, 3.386, 22.707], [2.32, -0.116, 22.508], [1.129, 5.141, 20.872], [0.91, 5.138, 22.995], [2.279, 8.64, 24.468], [3.572, 3.384, 24.096], [7.53, 1.64, 24.477], [7.572, 3.382, 22.514], [6.319, 5.222, 20.866], [2.435, 3.419, 20.328], [10.237, 5.168, 19.233], [7.572, -0.108, 22.514], [8.896, 1.612, 20.627], [7.571, 6.886, 22.513], [4.72, 8.636, 24.519], [3.573, -0.115, 24.093], [3.65, 1.742, 20.34], [6.159, 5.136, 22.997], [10.397, 8.425, 16.814], [3.574, 6.885, 24.097], [7.529, 8.64, 24.468], [3.594, 8.652, 20.127], [2.322, 3.388, 22.509], [1.32, -0.093, 18.763], [8.824, 6.886, 24.097], [9.973, 1.635, 24.518], [10.293, -0.114, 22.703], [6.798, 6.439, 18.648], [9.141, 3.362, 18.896], [4.72, 1.634, 24.522], [3.766, 3.606, 18.391], [10.101, 1.365, 17.159], [5.208, 5.132, 19.062], [7.53, 5.138, 24.47], [6.334, 3.407, 19.054], [8.864, 5.092, 20.696], [2.322, 6.886, 22.513], [0.909, 8.637, 22.993], [8.825, -0.114, 24.098], [4.04, 7.111, 14.983], [0.9, 4.647, 13.53], [4.005, 6.837, 18.655], [10.398, 3.686, 15.885], [0.015, 6.921, 14.512], [3.106, 3.305, 13.347], [7.966, 9.06, 12.443], [9.282, 5.483, 17.377], [4.143, 8.652, 18.121], [1.253, 6.735, 18.826], [8.818, 1.7, 12.02], [9.29, -0.481, 19.265], [4.119, 3.419, 16.528], [6.362, 1.603, 20.885], [1.273, 0.105, 15.801], [6.687, 0.301, 18.708], [5.276, 1.985, 17.025], [5.561, 8.502, 17.092], [3.28, 4.815, 15.637], [7.739, 0.312, 16.301]]}, "run_times": ["melt and quench of 2 cells with the learned potential PET-MAD, 64 runs (164 atoms): 1,806 to 5,911 s each on 4 vCPUs (AMD EPYC, Intel Xeon).", "r²SCAN relaxation, 127 runs (164 atoms): 127 to 850 s each on 16 vCPUs (AMD EPYC, Intel Xeon).", "HSE06 single point, 4 runs (164 atoms): 457 to 719 s each on 16 vCPUs (AMD EPYC)."]}